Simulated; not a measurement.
{"formula": "Ca6Ge2NF", "space_group": "Fm-3m", "property": "point defect", "of": {"defect": "F vacancy"}, "method": {"name": "r²SCAN supercell at one k-point, searched from several starting structures in PBEsol, corrected for its size, and set against HSE06's band edges", "program": "VASP 6.6.1, with our DFT code for the band edges and the permittivity, and pydefect 0.10.1 for the correction", "known_error": "Seven anion vacancies' levels were 0.6 eV from measured ones on average; formation energies were 0.5 eV off for Schottky and Frenkel pairs, nearly all in halides, and a like calculation of neutral oxygen vacancies was 0.8 eV off."}, "caution": "Some of these results are doubtful; see the notes after them.", "structure": {"cell": {"a": 9.545}, "sites": [["Ca", "24e", 0.2424, 0, 0], ["Ge", "8c", 0.25, 0.25, 0.25], ["N", "4a", 0, 0, 0], ["F", "4b", 0.5, 0.5, 0.5]], "relaxed_in": "r²SCAN", "starting_structure": "a calculated one from the Alexandria database"}, "values": {"stable_charges": null, "transition_levels": null, "formation_energy_with_fermi_level_at_valence_band_top_eV": null, "formation_energy_with_fermi_level_in_mid_gap_eV": null}, "ground_state": {"method": "r²SCAN", "program": "our DFT code", "energy_above_hull_meV_per_atom": 0, "magnetic_order": "none"}, "notes_on_the_results": {"notes": ["Charges from +1 to −1 were calculated, in a supercell of 50 atoms whose images lie 9.5 Å apart. There, at one mean-value k-point, away from Γ, VASP relaxed five defect structures with PBEsol, and then, with r²SCAN, the best at each charge that the defect held. A relaxation stops, often at its first step in the second functional, once it is predicted to gain under 4 meV more in the first or 8 meV in the second, and that gain is counted. One that runs out of steps may have up to 50 meV left. The size correction (after Kumagai and Oba) uses a static permittivity of 34, from our DFT code's perturbation theory with r²SCAN. That functional gives this crystal a direct gap of only 0.44 eV, so the permittivity is a rough one, from a coarse k-mesh that avoids the points of high symmetry.", "The band edges are HSE06's, by our DFT code, 0.7 eV apart. Aligned by the mean electrostatic potential, HSE06's valence-band top lies 0.14 eV below r²SCAN's, and its conduction-band bottom 0.12 eV above r²SCAN's, whose gap is 0.43 eV with the supercell's settings. Unless it is said below, a deep level stays put while those edges move, so its depth changes by that edge's shift.", "The defect's levels aren't settled, since at a charge of +1 and 0 the whole cell rearranged. Started from the same rearrangement, the perfect supercell falls by 0.35 eV in PBEsol, so at the search's rough settings the crystal itself isn't stable.", "The study goes on without counting those runs of the defect, so none of the numbers below is settled. That leaves no calculated state at a charge of +1 and 0, though one there may be stable. It may lie far lower, so any formation energy below may be far too high, and any charge beyond those that were calculated is a guess. As the Fermi level rises through the gap, the defect's charge goes from 0 to −1. (0/−1) isn't settled: at a charge of 0, a state that holds its hole may be missing. It isn't known whether the defect can turn positive.", "At a charge of −1, its 6 nearest Ca (at first 2.46 Å away) move about 0.05 Å inwards.", "Formation energy, not settled: 0.26 eV with the Fermi level in mid-gap (0.60 eV or less at the valence-band top and −0.09 eV at the conduction-band bottom), under the conditions of growth that favour the defect most, with a chemical potential, counted from the element at 0 K, of −6.41 eV for F, in equilibrium with solid Ca₆Ge₂N from Alexandria. Under the conditions that favour it least, it costs 0.40 eV more. Where the energy is below zero, the defect would form until it had moved the Fermi level.", "At a charge of +1 and 0 at least one starting structure didn't settle, or rearranged the whole cell, and is left out.", "These further numbers aren't settled. States at a charge of +1 and 0 aren't counted, since the whole cell rearranged. If they are counted, then by r²SCAN's own states, at +1, 0 and −1, (0/−1) lies 0.01 eV below the conduction-band bottom, and the uncounted state at a charge of +1 misses being stable by 0.74 eV. A rearranged cell's energy may include the 0.35 eV that the perfect supercell gains too. The formation energy in mid-gap is then −0.08 eV, under the conditions of growth that favour the defect most.", "The remaining notes are on the crystal's structure and ground state.", "In r²SCAN, a gap as narrow as this crystal's is often half the real one, or less."]}, "run_times": {"this_property": ["Our DFT code, r²SCAN single point (10 atoms, 4×4×4 k-mesh): 5 s on 4 vCPUs (Intel Xeon).", "Our DFT code, HSE06 single point (10 atoms, 4×4×4 k-mesh): 14 s on 16 vCPUs (Intel Xeon).", "Our DFT code, r²SCAN single point with band energies (10 atoms, 5×5×5 k-mesh, bands at 4 k-points): 7 s on 4 vCPUs (Intel Xeon).", "Our DFT code, r²SCAN DFPT permittivity and Born charges with their ground state (10 atoms, 4×4×4 k-mesh): 2.4 min on 4 vCPUs (Intel Xeon).", "Our DFT code, r²SCAN DFPT Γ-point phonons with their ground state (10 atoms, 4×4×4 k-mesh): 2.6 min on 16 vCPUs (AMD EPYC).", "pydefect, finite-size charge corrections, 5 runs: 2 to 3 s each on 4 vCPUs, summing to 12 s.", "Its runs, timed or not, include those on the perfect crystal, and any on an element, but not those behind its hull of competing phases."]}}